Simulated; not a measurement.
{"formula": "Sc3Zr2Ag3", "space_group": "Immm", "property": "Bader charges", "method": {"name": "r²SCAN, with Bader's analysis of the density", "program": "our DFT code", "known_error": "In our tests on over 100 crystals, our DFT code's and VASP's mean charges of an element differed by 0.01 e in the median, and by about 0.3 e at most, in perchlorates, where our DFT code's match a calculation with all the electrons."}, "notes": ["Sites are numbered by element in the order of the structure's list, and are given only where an element's atoms differ by 0.05 e or more.", "A Bader charge is not an oxidation state: in a salt it's usually smaller, and in an alloy it also counts how the atoms share the space.", "Our own script averages the atoms' charges, and gives any maximum of the density on a bond between two like atoms of a non-metal or metalloid to those atoms.", "Electrons between the atoms, as in an electride, count as an atom's unless the density has a maximum there."], "structure": {"cell": {"a": 3.348, "b": 4.89, "c": 20.403}, "sites": [["Sc", "2a", 0, 0, 0], ["Sc", "4j", 0.5, 0, 0.375], ["Zr", "4i", 0, 0, 0.2354], ["Ag", "2c", 0.5, 0.5, 0], ["Ag", "4j", 0.5, 0, 0.1158]], "relaxed_in": "r²SCAN", "starting_structure": "a calculated one from the Alexandria database"}, "values": {"mean_charges_e": {"Sc": 1.48, "Zr": 0.07, "Ag": -1.53}, "charges_of_unlike_sites_e": {"Sc1": 1.56, "Sc2": 1.45, "Ag1": -1.41, "Ag2": -1.59}, "mean_basin_volumes_Å3": {"Sc": 12.6, "Zr": 23.3, "Ag": 27.6}}, "ground_state": {"method": "r²SCAN", "program": "our DFT code", "energy_above_hull_meV_per_atom": 52, "magnetic_order": "none"}, "run_times": {"this_property": ["Our DFT code, r²SCAN single point with Bader charges (8 atoms, 640 k-points): 34 s on 4 vCPUs (AMD EPYC)."]}}